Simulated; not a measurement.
{"formula": "Cs3PaTe8", "space_group": "I-42m", "property": "orbital make-up of the electronic states", "method": {"name": "r²SCAN+rVV10, with Löwdin's projections of the states", "program": "our DFT code", "known_error": "In our tests on 61 crystals, our DFT code and VASP agreed within 0.05 eV on a centre and 1 point on a share nine times in ten, but another choice of orbitals often changes a share by 10 to 60% of itself, and typically moves a centre by 0.1 eV, or by 0.3 for an early metal's d and 0.7 for a metal's p."}, "notes": ["Our DFT code projects the states on free atoms' orbitals, made orthogonal by Löwdin's method, and our own script averages over energy, so counts and shares are approximate.", "A shell's centre is the mean energy of the middle 80% of its filled states, over all its element's atoms, and its marks are the means around their 10% and 90% points. Its count includes its share of the bonds, so a formally empty shell has one too.", "Energies are from the valence-band top, and states are counted down to −12 eV, or −17 for Cs 5p, Pa 6d, Te 5s and Te 5p. A shell may have gaps between its marks, so its centre is a mean and needn't be a level. Weight in a distant band can pull a mark far out, and the centre too.", "In reality the 5f states of Pa are much changed by spin–orbit coupling and by correlation, which are left out, so their figures are only a rough guide.", "The shares of the highest filled and the lowest empty state are means over any states that are degenerate with them. Those within 0.3 eV can differ, since a flatter band nearby can outweigh that state.", "The rest of the states lies in shells that aren't named, such as most elements' outer s, or in no orbital, as between the atoms. Most metals' empty p shells aren't projected on, so their neighbours' counts and shares take in part of that weight.", "The empty d shell of Cs isn't projected on, so the other atoms' shares take in part of that weight.", "The d shell of Pa is wide enough to take in part of the neighbours' states, so its weight in the filled states can be too high.", "These states are calculated without spin–orbit coupling, which would split Cs 5p and Te 5p.", "The remaining notes are on the crystal's structure and ground state.", "Few compounds of Pa have been made, so a missing competing phase is likelier than usual.", "Without spin–orbit coupling, a narrow gap in r²SCAN+rVV10 of a compound of Sb, Te, Hg or Tl can be too wide as well as too narrow.", "With spin–orbit coupling a gap in r²SCAN+rVV10 is usually too narrow, so it needn't be nearer the real one than the gap without."], "structure": {"cell": {"a": 9.763, "c": 11.075}, "sites": [["Cs", "2a", 0, 0, 0], ["Cs", "4d", 0, 0.5, 0.25], ["Pa", "2b", 0, 0, 0.5], ["Te", "8i", 0.1377, 0.1377, 0.2852], ["Te", "8i", 0.2254, 0.2254, 0.5089]], "relaxed_in": "r²SCAN+rVV10", "starting_structure": "a calculated one from the Alexandria database"}, "values": {"filled_shells": {"Cs 5p": {"electrons_per_atom": 6.0, "centre_eV": -8.7, "lower_mark_eV": -9.1, "upper_mark_eV": -8.5}, "Pa 6d": {"electrons_per_atom": 3.0, "centre_eV": null, "lower_mark_eV": null, "upper_mark_eV": -1.3}, "Pa 5f": {"electrons_per_atom": 1.7, "centre_eV": -1.24, "lower_mark_eV": -3.1, "upper_mark_eV": -0.5}, "Te 5s": {"electrons_per_atom": 1.8, "centre_eV": -10.72, "lower_mark_eV": -12.2, "upper_mark_eV": -7.7}, "Te 5p": {"electrons_per_atom": 4.3, "centre_eV": -2.19, "lower_mark_eV": -4.5, "upper_mark_eV": -0.6}}, "shares_within_0.3_eV_of_the_valence_band_top_percent": {"Te 5p": 95, "Pa 5f": 2, "Pa 6d": 1, "the rest": 2}, "shares_within_0.3_eV_of_the_conduction_band_bottom_percent": {"Pa 5f": 79, "Te 5p": 17, "Pa 6d": 1, "Te 5s": 1, "the rest": 2}, "shares_of_the_highest_filled_state_percent": {"Te 5p": 96, "Pa 5f": 2, "the rest": 1}, "shares_of_the_lowest_empty_state_percent": {"Pa 5f": 87, "Te 5p": 8, "Te 5s": 1, "the rest": 4}}, "ground_state": {"method": "r²SCAN+rVV10", "program": "our DFT code", "energy_above_hull_meV_per_atom": 24, "magnetic_order": "none"}, "notes_on_the_results": {"notes": ["Part of Pa 6d lies far down, among the s bands, which pull its lower mark down to −10.8 eV, and can pull its centre too, which comes out at −3.64 eV, so neither is given as a value.", "The highest energy at which Cs 5p holds most of the states is −8.42 eV, and the next band begins 3.85 eV above that."]}, "run_times": {"this_property": ["Our DFT code, r²SCAN+rVV10 single point with density of states (12 atoms, 4×4×4 k-mesh, 8×8×8 k-mesh for the density of states): 2.9 min on 16 vCPUs (Intel Xeon)."]}}